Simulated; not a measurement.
{"formula": "AgBiCl4", "space_group": "C2/c", "property": "relaxed structure and formation energy", "method": {"name": "r²SCAN+rVV10", "program": "dft"}, "notes": ["The values with spin–orbit coupling rest on a further run, with no atom moved. All the others leave it out. In our tests on four compounds of Pb, formation energies lay 0.12 eV per atom below measured enthalpies on average without the coupling, and 0.03 below with it.", "The hull is built from a list of measured and predicted phases of these elements, in the same method. Most of those were relaxed by a learned potential and then loosely by DFT, which in a few left the potential's cell as it was.", "In our tests the cohesive energies of 22 transition metals missed by 0.4 eV per atom on average, and a compound carries its elements' errors in proportion.", "Without spin–orbit coupling, which lowers free atoms of Tl, Pb, Bi and Po, the cohesive energy is too high.", "A label such as Cl1 counts that element's sites, in the structure's order.", "The formation energy is relative to fcc Ag, rhombohedral Bi and Cl₂ molecules.", "Our list of phases has no other structure of this formula, so none was compared.", "r²SCAN+rVV10 puts Cu's and Ag's filled d levels too high, so such a compound's gap is typically 1 to 2 eV too narrow, and can close.", "With spin–orbit coupling a gap in r²SCAN+rVV10 is usually too narrow, so it needn't be nearer the real one than the gap without."], "structure": {"cell": {"a": 7.559, "b": 16.102, "c": 6.72, "beta": 123.91}, "sites": [["Ag", "4e", 0, 0.0591, 0.25], ["Bi", "4e", 0, 0.8196, 0.25], ["Cl", "8f", 0.2398, 0.0666, 0.734], ["Cl", "8f", 0.2428, 0.1872, 0.2385]], "relaxed_in": "r²SCAN+rVV10", "before_relaxation": {"source": "a calculated one from the Alexandria database", "space_group": "C2/c", "cell": {"a": 8.353, "b": 16.857, "c": 6.902, "beta": 123.85}, "sites": [["Ag", "4e", 0, 0.0559, 0.25], ["Bi", "4e", 0, 0.81, 0.25], ["Cl", "8f", 0.1934, 0.076, 0.6922], ["Cl", "8f", 0.2485, 0.1917, 0.2269]]}}, "values": {"formation_energy_eV_per_atom": -1.012, "energy_above_hull_meV_per_atom": 32, "cohesive_energy_eV_per_atom": 2.84, "band_gap_eV": 3.3, "gap_is_direct": false, "least_direct_gap_eV": 3.32, "density_g_per_cm3": 4.49, "volume_Å3_per_atom": 28.28, "magnetic_order": "none", "formation_energy_with_spin_orbit_eV_per_atom": -0.94, "band_gap_with_spin_orbit_eV": 2.27, "least_direct_gap_with_spin_orbit_eV": 2.29, "dimensions_of_bonding": 3, "is_polar": false, "nearest_neighbours_Å": {"Bi–Cl": 2.62, "Ag–Cl": 2.7}, "neighbours": {"Ag": "6 Cl (2 at 2.70, 2 at 2.76 and 2 at 2.79 Å) [AgCl₆ octahedron, angles 85 to 95°]", "Bi": "6 Cl (2 at 2.62, 2 at 2.73 and 2 at 2.86 Å) [BiCl₆ octahedron, angles 84 to 94°]", "Cl1": "1 Bi at 2.62 Å and 2 Ag at 2.70 and 2.76 Å", "Cl2": "2 Bi at 2.73 and 2.86 Å and 1 Ag at 2.79 Å"}, "shortest_distances_of_other_pairs_Å": {"Ag–Bi": 3.86, "Ag–Ag": 3.86}, "lowest_mixture_of_other_formulas": [{"formula": "BiCl3", "space_group": "Cmc2_1", "share_of_atoms": 0.667, "formation_energy_eV_per_atom": -1.23, "structure_is_from": "our own calculations"}, {"formula": "AgCl", "space_group": "Fm-3m", "share_of_atoms": 0.333, "formation_energy_eV_per_atom": -0.673, "structure_is_from": "the Materials Project"}], "energy_above_that_mixture_meV_per_atom": 32}, "notes_on_the_results": {"notes": ["DFT reaches this structure both by itself and after a learned potential has taken the relaxation's first steps. No distortion of lower symmetry was looked for, except any that an order of spins or orbitals brings, so the crystal may be unstable against one.", "Through its 6 Cl, Ag shares edges with 2 Ag and 3 Bi, and corners with 2 Bi. Through its 6 Cl, Bi shares edges with 3 Ag and 2 Bi, and corners with 2 Ag.", "No moments survive from a start with parallel spins.", "The band gap is indirect, from a point near k = (0.2, 1, 0) to the zone-boundary point k = (0, 1, 0). At their nearest, the two edges' k-points lie 0.20 Å⁻¹ apart. The least direct gap lies at the zone-boundary point k = (0, 1, 0). Here k is in the reciprocal axes of the conventional cell."], "on_the_method": {"known_error": "On compounds with a large volume per atom in our tests, it missed measured formation enthalpies by 0.06 eV per atom and volumes by 1.7% on average. Its competing phases and elements may have used any of our builds. Put on one zero, their energies agreed within 0.13 meV per atom in nine of ten, but about one magnetic run in fifty ended in another state."}}, "run_times": {"relaxation_and_ground_state": ["The learned potential PET-MAD, first guess at the structure, which DFT may not use (12 atoms): 13 s on 4 vCPUs (AMD EPYC).", "r²SCAN+rVV10 single point, 3 runs (12 atoms): from 15 s (20 k-points) to 32 s (36 k-points, spin-polarised) on 4 vCPUs (Intel Xeon), summing to 77 s.", "r²SCAN+rVV10 single point (12 atoms, 120 k-points): 6 s on 16 vCPUs (AMD EPYC).", "r²SCAN+rVV10 relaxation, 3 runs (12 atoms): from 4 s (36 k-points, 2 steps) to 34 s (36 k-points, 8 steps) on 16 vCPUs, summing to 48 s.", "r²SCAN+rVV10 relaxation (12 atoms, 16 k-points, 7 steps): 33 s on 4 vCPUs (Intel Xeon).", "r²SCAN+rVV10 single point with band energies, 3 runs (12 atoms, 36 k-points): from 6 s (bands at 85 k-points) to 8 s (bands at 39 k-points) on 16 vCPUs, summing to 20 s.", "r²SCAN+rVV10+SOC single point with band energies, 2 runs (12 atoms, 20 k-points): 5 s (bands at 11 k-points) and 13 s (with a search for the band edges over many further k-points) on 16 vCPUs.", "Together these used 33 vCPU-minutes."]}}